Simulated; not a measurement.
{"formula": "YIrSi3", "space_group": "I4mm", "property": "Seebeck coefficient against doping and temperature", "of": {"carriers": "electrons"}, "method": {"name": "Boltzmann equation at a constant relaxation time, on HSE06's bands with spin–orbit coupling, as our own script fitted them to its levels and r²SCAN's", "program": "The DFT code and BoltzTraP2 26.3.1", "known_error": "In our tests on five undoped semimetals at 300 K, it had the wrong sign in two, and missed the measured coefficients by 8 to 79 μV/K, while it gave another, Fe₂VAl, a false gap of about 1 eV. In later tests with the DFT code on ScAs and WSi₂, whose bands overlap by over 1 eV, it had the right signs, and missed their small coefficients by up to 7 μV/K. Our only test on a doped crystal whose bands overlap by over 0.1 eV in r²SCAN was Cu₃SbSe₄, which is really a semiconductor, and there it missed measured coefficients by up to 370 μV/K."}, "notes": ["Each mass is that of one parabolic band with as many electrons and the same conductivity or Seebeck coefficient. Those are of the electrons alone, and count the undoped crystal's own among them.", "The values without an axis are for grains of all orientations side by side.", "While one sign of carrier conducts, the coefficient depends on how the relaxation time changes with energy, and not on its length. The second set of values has scattering in proportion to the density of states, which in doped crystals missed measurements by more, nearly always falling short, and sometimes had the wrong sign. Among undoped semimetals it had the measured sign in CoSi, NbP, NbAs, TaAs and ScAs, but on r²SCAN's bands not in Fe₂VAl.", "Doping only moves the Fermi level in the static crystal's bands, which is crude at 10²¹ per cm³. Phonon drag and polarons are left out, and whether the crystal can be so doped or so heated isn't calculated."], "caution": "Some of these results are doubtful; see the notes after them.", "structure": {"cell": {"a": 4.173, "c": 9.785}, "sites": [["Y", "2a", 0, 0, 0], ["Ir", "2a", 0, 0, 0.3452], ["Si", "2a", 0, 0, 0.5826], ["Si", "4b", 0, 0.5, 0.2329]], "relaxed_in": "r²SCAN", "starting_structure": "a calculated one from the Materials Project"}, "values": {"net_doping_per_cm3": [1e+18, 1e+19, 1e+20, 1e+21], "seebeck_coefficient_microvolt_per_K": {"300 K": [1, 1, 1, 1], "600 K": [1, 1, 1, 2], "900 K": [2, 2, 2, 2]}, "seebeck_coefficient_with_scattering_by_density_of_states_microvolt_per_K": {"300 K": [6, 6, 6, 4], "600 K": [8, 8, 8, 9], "900 K": [9, 9, 9, 12]}, "seebeck_coefficient_by_axis_microvolt_per_K": {"a": {"300 K": [0, 0, 0, 0], "600 K": [0, 0, 0, -1], "900 K": [-1, -1, -1, -1]}, "c": {"300 K": [2, 2, 2, 3], "600 K": [4, 4, 4, 6], "900 K": [7, 7, 7, 9]}}, "conductivity_over_relaxation_time_1e18_per_ohm_m_s": {"300 K": [370, 370, 370, 370], "600 K": [370, 370, 370, 370], "900 K": [370, 370, 370, 370]}, "conductivity_over_relaxation_time_by_axis_1e18_per_ohm_m_s": {"a": {"300 K": [370, 370, 370, 370], "600 K": [370, 370, 370, 370], "900 K": [370, 370, 370, 370]}, "c": {"300 K": [390, 390, 390, 380], "600 K": [380, 380, 380, 370], "900 K": [380, 380, 380, 370]}}, "undoped_seebeck_coefficient_microvolt_per_K": {"300 K": 1, "600 K": 1, "900 K": 2}, "undoped_seebeck_coefficient_with_scattering_by_density_of_states_microvolt_per_K": {"300 K": 6, "600 K": 8, "900 K": 9}, "undoped_seebeck_coefficient_by_axis_microvolt_per_K": {"a": {"300 K": 0, "600 K": 0, "900 K": -1}, "c": {"300 K": 2, "600 K": 4, "900 K": 7}}, "undoped_conductivity_over_relaxation_time_1e18_per_ohm_m_s": {"300 K": 370, "600 K": 370, "900 K": 370}, "undoped_conductivity_over_relaxation_time_by_axis_1e18_per_ohm_m_s": {"a": {"300 K": 370, "600 K": 370, "900 K": 370}, "c": {"300 K": 390, "600 K": 380, "900 K": 380}}, "undoped_carriers_of_each_sign_per_cm3": {"300 K": 3.3e+21, "600 K": 3.3e+21, "900 K": 3.3e+21}, "fermi_level_above_the_conduction_band_bottom_eV": {"300 K": [1.33, 1.34, 1.34, 1.42], "600 K": [1.33, 1.33, 1.34, 1.42], "900 K": [1.33, 1.33, 1.34, 1.41]}, "conductivity_mass_in_electron_masses": {"300 K": [0.45, 0.45, 0.45, 0.49], "600 K": [0.45, 0.45, 0.46, 0.49], "900 K": [0.46, 0.46, 0.46, 0.5]}, "seebeck_mass_in_electron_masses": {"300 K": [0.59, 0.59, 0.6, 0.65], "600 K": [0.6, 0.6, 0.6, 0.63], "900 K": [0.6, 0.6, 0.6, 0.63]}, "overlap_of_these_bands_eV": 2.2}, "ground_state": {"method": "r²SCAN", "program": "dft", "energy_above_hull_meV_per_atom": 5, "magnetic_order": "none"}, "notes_on_the_results": {"notes": ["The bands are r²SCAN's, corrected by a fit to HSE06's own levels at 80 k-points. Near the edges the fit misses a point that is left out of it by about 11 meV, on average.", "The bands have an overlap of 2.20 eV, against an overlap of 1.91 eV in r²SCAN with spin–orbit coupling. A narrow gap or an overlap can change much with the method, and these results with it.", "Within 0.3 eV of their bottom, the conduction bands have minima at a point near k = (0.27, 0, 0) (4 valleys, with one spin). Here k is in the reciprocal axes of the conventional cell. Near the valence band's top the fit misses one of HSE06's own levels by 45 meV. Valleys with a barrier of under 15 meV between them count as one. Where the coupling parts the spins, a valley that is named for a point may lie beside it.", "BoltzTraP2 interpolated the bands from 827 k-points that symmetry leaves distinct, and misses further points in and around the overlap by about 8 meV.", "If the real crystal has a gap, even HSE06 may leave it too narrow or closed, since the structure was relaxed without one, which can move the bonds that set it.", "The undoped crystal's own electrons and holes change the coefficient by 10 μV/K or more up to 10²¹ per cm³ at 300 K, up to 10²¹ at 600 K and up to 10²¹ at 900 K, and the second set's often at heavier doping and lower temperature too. Those values, of which some even have their sign reversed, hang on the overlap, and on giving electrons and holes the same relaxation time.", "The undoped values hang on the overlap, and the coefficient above all on the assumption that electrons and holes have the same relaxation time.", "No doping that was calculated gives the coefficient the carriers' own sign, so they have no power factor."]}, "run_times": {"this_property": ["r²SCAN+SOC single point with band energies, 7 runs (5 atoms, 600 k-points): from 10 s (bands at 37 k-points) to 22 s (bands at 258 k-points) on 16 vCPUs, summing to 1.7 min.", "r²SCAN+SOC single point with band energies (5 atoms, 600 k-points, bands at 12 k-points): 22 s on 4 vCPUs (AMD EPYC).", "Gaussian-process model of a hybrid's correction to the bands, 4 runs: 2 s each on 4 vCPUs, summing to 8 s.", "HSE06+SOC single point with band energies, 3 runs (5 atoms, 75 k-points, light settings): from 3.7 min (bands at 20 k-points) to 4.6 min (bands at 28 k-points) on 16 vCPUs (AMD EPYC), summing to 12 min.", "BoltzTraP2, band interpolation and Boltzmann transport (5 atoms, 12 bands, 827 irreducible k-points): 49 s on 4 vCPUs (AMD EPYC).", "BoltzTraP2, band interpolation and search for valleys (5 atoms, 12 bands, 827 irreducible k-points): 41 s on 4 vCPUs (AMD EPYC).", "Together these used 3.8 vCPU-hours."]}}